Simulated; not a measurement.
{"formula": "GaAlSb2", "space_group": "R3m", "property": "Mössbauer parameters", "of": {"nucleus": "121Sb"}, "method": {"name": "r²SCAN+rVV10", "program": "dft", "known_error": "In our tests its isomer shifts missed 16 measured ones by 0.5 mm/s on average, and its quadrupole couplings missed 83 measured ones of various elements, three of them Sb's, by 10% in the median."}, "notes": ["The parameters are for atoms at rest. The coupling is eQVzz, for a tabulated quadrupole moment Q of −543 mb (Stone, IAEA, INDC(NDS)-0833, 2021). A site's number counts its element's sites in the structure's order.", "The isomer shift is against InSb, from the density at the nucleus by a straight line that is fitted to measured shifts. In our tests that line put InSb itself at +0.47 mm/s, and not at zero. How well it ranks similar crystals hasn't been tested.", "Spin–orbit coupling is left out, which can move the gradients at and beside Sb. In our tests it moved some heavy elements' by next to nothing, and Bi's in Bi₂Se₃ by over half.", "The remaining notes are on the crystal's structure and ground state.", "Without spin–orbit coupling, a narrow gap in r²SCAN+rVV10 of a compound of Sb, Te, Hg or Tl can be too wide as well as too narrow.", "With spin–orbit coupling a gap in r²SCAN+rVV10 is usually too narrow, so it needn't be nearer the real one than the gap without."], "structure": {"cell": {"a": 4.337, "c": 21.236}, "sites": [["Ga", "3a", 0, 0, 0], ["Al", "3a", 0, 0, 0.4997], ["Sb", "3a", 0, 0, 0.1246], ["Sb", "3a", 0, 0, 0.6253]], "relaxed_in": "r²SCAN+rVV10", "starting_structure": "a calculated one from the Materials Project"}, "values": {"sites": {"Sb1": {"isomer_shift_mm_per_s": 1.31, "quadrupole_coupling_mm_per_s": -2.74, "Vzz_1e21_V_per_m2": 6.24, "asymmetry": 0, "Vzz_axis": "along c (towards a neighbouring Ga)"}, "Sb2": {"isomer_shift_mm_per_s": 0.89, "quadrupole_coupling_mm_per_s": 2.8, "Vzz_1e21_V_per_m2": -6.38, "asymmetry": 0, "Vzz_axis": "along c (towards a neighbouring Al)"}}, "mean_isomer_shift_mm_per_s": 1.1}, "ground_state": {"method": "r²SCAN+rVV10", "program": "dft", "energy_above_hull_meV_per_atom": 3, "magnetic_order": "none"}, "notes_on_the_results": {"notes": ["By Löwdin's projections, Sb1's valence shell holds 1.41 s and 3.57 p electrons, of which the p orbital along the axis of Vzz holds 1.15 electrons, and the two across it 1.21 each on average; Sb2's valence shell holds 1.42 s and 3.42 p electrons, of which the p orbital along the axis of Vzz holds 1.18 electrons, and the two across it 1.12 each on average. These counts move charge from anions to cations, so they compare only between sites with like neighbours, and to about 0.03 electron. So small an imbalance says little about the gradient. In a few test crystals an s electron was worth about −19 mm/s of shift, and a p electron +1."]}, "run_times": {"this_property": ["r²SCAN+rVV10 single point with electric field gradients (4 atoms, 392 k-points): 11 s on 4 vCPUs (Intel Xeon).", "r²SCAN+rVV10 single point (4 atoms, 392 k-points): 13 s on 4 vCPUs (Intel Xeon).", "Together these used 96 vCPU-seconds."]}}